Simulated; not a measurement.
{"formula": "YMg10Ag2", "space_group": "Fmmm", "property": "relaxed structure and formation energy", "method": {"name": "r²SCAN", "program": "dft", "known_error": "On alloys and other crystals with few anions or none in our tests, it missed measured formation enthalpies by 0.05 eV per atom and volumes by 1.5% on average. Its competing phases and elements may have used any of our builds. Put on one zero, their energies agreed within 0.13 meV per atom in nine of ten, but about one magnetic run in fifty ended in another state."}, "notes": ["A learned potential took the relaxation's first steps, and DFT finished it. No distortion of lower symmetry was looked for, except any that an order of spins or orbitals brings, so the crystal may be unstable against one.", "The hull is built from a list of measured and predicted phases of these elements, in the same method. Most of those were relaxed by a learned potential and then loosely by DFT, which in a few left the potential's cell as it was.", "In our tests the cohesive energies of 22 transition metals missed by 0.4 eV per atom on average, and a compound carries its elements' errors in proportion.", "The states at the Fermi level are averaged over about 0.1 eV.", "A label such as Mg1 counts that element's sites, in the structure's order.", "The formation energy is relative to hcp Y (ferromagnetic in r²SCAN, unlike the real metal; the moments lower that metal by about 40 meV per Y atom), hcp Mg and fcc Ag.", "Our list of phases has no other structure of this formula, so none was compared."], "values": {"formation_energy_eV_per_atom": -0.097, "energy_above_hull_meV_per_atom": 19, "cohesive_energy_eV_per_atom": 2.17, "band_gap_eV": 0.0, "states_at_fermi_level_per_eV_per_atom": 0.5, "unenhanced_sommerfeld_coefficient_mJ_per_K2_per_mol_of_atoms": 1.18, "density_g_per_cm3": 3.17, "volume_Å3_per_atom": 22.06, "magnetic_order": "none", "dimensions_of_bonding": 3, "is_polar": false, "nearest_neighbours_Å": {"Mg–Ag": 2.84, "Mg–Mg": 2.87, "Y–Mg": 3.46}, "neighbours": {"Y": "16 Mg (4 at 3.46, 8 at 3.57 and 4 at 3.81 Å) and 4 Ag at 3.82 Å", "Mg1": "10 Mg (2 at 2.87, 4 at 2.97 and 4 at 3.14 Å) and 2 Y at 3.81 Å [icosahedron]", "Mg2": "2 Ag at 2.84 Å, 8 Mg at 2.90 to 3.41 Å and 2 Y at 3.57 Å [distorted icosahedron]", "Mg3": "2 Ag at 2.93 Å, 11 Mg at 3.09 to 3.71 Å and 1 Y at 3.46 Å", "Ag": "8 Mg (4 at 2.84 and 4 at 2.93 Å), 2 Ag at 2.87 Å and 2 Y at 3.82 Å [icosahedron]"}, "lowest_mixture_of_other_formulas": [{"formula": "YMg4Ag", "space_group": "P-62m", "share_of_atoms": 0.462, "formation_energy_eV_per_atom": -0.161, "structure_is_by_analogy": true}, {"formula": "Mg26Ag7", "space_group": "Fm-3", "share_of_atoms": 0.363, "formation_energy_eV_per_atom": -0.117, "structure_is_from": "the Materials Project"}, {"formula": "Mg", "share_of_atoms": 0.176}], "energy_above_that_mixture_meV_per_atom": 19}, "structure": {"cell": {"a": 5.731, "b": 14.164, "c": 14.131}, "sites": [["Y", "4a", 0, 0, 0], ["Mg", "8d", 0.25, 0, 0.25], ["Mg", "16m", 0, 0.11, 0.3975], ["Mg", "16m", 0, 0.1793, 0.1667], ["Ag", "8e", 0.25, 0.25, 0]], "relaxed_in": "r²SCAN", "before_relaxation": {"source": "a calculated one from the Alexandria database", "space_group": "Fmmm", "cell": {"a": 5.727, "b": 14.217, "c": 14.29}, "sites": [["Y", "4a", 0, 0, 0], ["Mg", "8d", 0.25, 0, 0.25], ["Mg", "16m", 0, 0.1091, 0.3977], ["Mg", "16m", 0, 0.1791, 0.1669], ["Ag", "8e", 0.25, 0.25, 0]]}}, "notes_on_the_results": {"notes": ["The relaxed crystal is itself among the listed phases, one from Alexandria.", "No lower state came from starting with parallel or opposed spins."]}, "run_times": {"relaxation_and_ground_state": ["The learned potential PET-MAD, first guess at the structure, which DFT may not use (13 atoms): 9 s on 4 vCPUs (AMD EPYC).", "r²SCAN single point, 6 runs (13 atoms): from 9 s (108 k-points, light settings) to 24 s (108 k-points, spin-polarised, light settings) on 4 vCPUs (AMD EPYC), summing to 96 s.", "r²SCAN single point, 5 runs: from 13 s (13 atoms, 320 k-points) to 35 s (26 atoms, 96 k-points, spin-polarised, light settings) on 16 vCPUs (AMD EPYC), summing to 1.7 min.", "r²SCAN relaxation (13 atoms, 160 k-points, 4 steps): 12 s on 16 vCPUs (AMD EPYC).", "r²SCAN single point with band energies (13 atoms, 160 k-points, bands at 136 k-points): 15 s on 16 vCPUs (AMD EPYC).", "Together these used 41 vCPU-minutes."]}}